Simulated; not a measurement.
{"property": "binding of a point defect to a dislocation", "host": "SiC", "host_structure": "4H", "dislocation": "threading edge (a-type) dislocation", "burgers_vector": "1/3⟨11-20⟩, 3.08 Å long", "line": "[0001]", "glide_plane": "{1-100}", "form": "a bonding from a further search", "defect": "Si vacancy", "series": ["Substitutes for Si, and its vacancy, at the threading edge (a-type) dislocation in 4H-SiC, by defect", "Si vacancy at the dislocations of 4H-SiC, by dislocation"], "definition": "The defect's energy in the perfect crystal less that at its best place found at the core, each over the same cell without it, so that a positive value means attraction. The defect is defined by the atoms added and removed, and may take any shape. The main value has the Fermi level at the middle of each method's own gap, and on each side the charge that HSE06 makes stable there, among those found. The cores' own bands keep their filling.", "cell": "A periodic cell of 480 atoms, 10.1 Å long along the line, has two straight dislocations of opposite sign. Each lies 14 Å from the nearest other, and the cell was strained to cancel its mean stress, except along the line. One dislocation takes the defect.", "method": "Plane-wave PAW DFT in our DFT code, at 0 K, with no vibrations or spin–orbit coupling. Every run has a cutoff of 330 eV (the middle of its fade, and below the program's default for many elements) and Gaussian smearing of 0.01 eV. r²SCAN relaxed the structures, at its own lattice. The values in HSE06 and a dielectric-dependent r²SCAN hybrid (15.1% exact exchange, which is 1/ε∞ in r²SCAN) are single points on those. Each supercell's energy follows our DFT code's search for lower electronic states, magnetic ones included. The reference is a perfect supercell of 480 atoms with the same length along the line. Forces are under 0.02 eV/Å, at the k-point (¼, ¼, ¼). Charged cells have Kumagai and Oba's correction, with r²SCAN's static permittivity (a mean of 10.0), and the two cells are aligned by the potential at the atoms farthest from the cores. A charge counts only where our own test finds its carriers bound to the defect, and not spread through the cell or along a core. A carrier that only a hybrid's own relaxation would trap is missed.", "search": "At the core the learned potential PET-MAD made 74 relaxations, from unlike sites and from random leaps. At each charge of the main search another learned potential relaxed 54 starts. In 136 more in all, a neighbour had filled the vacancy. DFT relaxed 28 structures: the lowest of those and some sites picked for their strain or bonding, and at other charges its own lowest and some with a bond opened. The perfect crystal was searched likewise, with 22 in DFT.", "known_errors": "This kind of calculation missed its small check against measurements. In Si, r²SCAN binds neutral O 44% and neutral B 90% more strongly than measured, and neutral Au 53% more weakly, though measurements average over sites. A weaker check of sites, mostly against images of nitride alloys, passed with 9 of 10: in eight cases in GaN, AlN and diamond (four from one experiment) r²SCAN puts the solute on the observed side of the core, as its size alone would, and in GaN it picks the dislocation that gathers more Al, but not the one that gathers more Mg. Binding energies in other hosts, and the charge levels, are unchecked. In 15 repeats, a cell with 1.8 times the atoms changed r²SCAN's binding by 0.025 eV (3%) on average, and by up to 0.08 eV (20%) for a charged dopant in GaAs. In 5, a longer line changed it by 0.016 eV (1%) on average. In 29 random cases, two searches from different seeds, one twice as wide and neither with exchanges of atoms, gave main values within 0.05 eV in 25. For a vacancy and an interstitial in SiC they differed by 0.6 and 0.7 eV (19 and 66%). In 6 cases the energy at some charge differed by over 0.1 eV, so the other charges and the levels are less sure. On 67 bindings in 14 semiconductors, r²SCAN in VASP differed by 0.024 eV (2%) on average, and at most by 0.18 eV (43%), for Cu in InP. That leaves out five in which VASP ended in another spin state, and those in which it gave no value. In 58 tests of r²SCAN, PBEsol and RPBE on small cells, these settings gave forces within 0.5% of those at 600 eV with the default cores.", "doubts": ["Some of these results are doubtful; see the notes after them."], "charge": {"at_the_core": 0, "in_the_perfect_crystal": 1}, "binding_energy_eV": {"r²SCAN": 6.08, "HSE06": 6.01, "dielectric-dependent r²SCAN hybrid": 6.12}, "by_charge": {"+2": {"r²SCAN at the core": "2 Si at 1.84–1.90 Å from the defect's middle, 0.0 μB, but not stable while the clean core is neutral, so the core itself may hold these carriers", "r²SCAN in the perfect crystal": "3 Si + 1 C at 1.91–2.36 Å from the defect's middle, 0.0 μB"}, "+1": {"r²SCAN at the core": "2 C + 2 Si at 2.07–2.38 Å from the defect's middle, 1.0 μB", "r²SCAN in the perfect crystal": "3 Si + 1 C at 1.90–2.34 Å from the defect's middle, 1.0 μB", "binding_eV": {"r²SCAN": 5.61, "HSE06": 5.63}}, "0": {"r²SCAN at the core": "2 Si + 1 C at 1.98–2.19 Å from the defect's middle, 0.0 μB", "r²SCAN in the perfect crystal": "3 Si at 1.77–1.96 Å from the defect's middle, 2.0 μB", "binding_eV": {"r²SCAN": 6.54}}, "−1": {"r²SCAN at the core": "2 Si + 3 C at 1.91–2.37 Å from the defect's middle, 1.0 μB, but not stable while the clean core is neutral, so the core itself may hold these carriers", "r²SCAN in the perfect crystal": "4 C at 2.04–2.05 Å from the defect's middle, 3.0 μB"}, "−2": {"r²SCAN at the core": "2 C + 1 Si at 1.62–1.78 Å from the defect's middle, 0.0 μB, but not stable while the clean core is neutral, so the core itself may hold these carriers", "r²SCAN in the perfect crystal": "4 C at 2.02–2.08 Å from the defect's middle, 2.0 μB"}, "−3": {"r²SCAN at the core": "not calculated", "r²SCAN in the perfect crystal": "4 C at 2.03–2.08 Å from the defect's middle, 1.0 μB"}}, "charge_levels": {"about": "Transitions between the charges that count, in eV above the perfect crystal's valence edge, so with no shallow, hydrogen-like ones. HSE06 has only the charges that r²SCAN makes stable in or near its gap, at the core or in the crystal. The core's are given only within the window in which the clean core stays neutral, as judged by the clean array's bands and by opening or forming a bond to trap two carriers, with like trials of one. Here it's narrowed by a deeper trap, which separate runs found by relaxing a guest's charged form without the guest.", "r²SCAN": {"crystal's_gap": 2.61, "in_the_perfect_crystal": {"+2/+1": 0.89, "+1/−1": 1.43, "−1/−2": 2.07, "−2/−3": 2.36}, "window": [0.69, 1.22], "at_the_core": {"+1/0": 0.83}, "binding_eV_with_the_Fermi_level_at_the_window's_ends": [5.41, 6.0]}, "HSE06": {"crystal's_gap": 3.14, "in_the_perfect_crystal": {"+2/+1": 1.27, "+1/−1": 2.06, "−1/−2": 2.46, "−2/−3": 2.72}, "window": [0.97, 1.71], "at_the_core": {"+1/0": 1.19}, "binding_eV_with_the_Fermi_level_at_the_window's_ends": [5.33, 6.15]}}, "structures_in_r²SCAN": {"about": "Of the main states. Atoms are given in Å from the middle of the defect, with z along the line, and at the core y normal to {1-100}. The crystal's nearest neighbours are 1.89 Å apart.", "clean_core": {"period_ang": 10.08, "in_10.08_ang_of_line": {"rings_of_3_4_5_or_7_atoms": {"4": 1, "5": 2, "7": 2}, "atoms_without_their_four_usual_neighbours": {"C bonded to 1 C and 3 Si": 2, "C bonded to 3 Si": 3, "Si bonded to 3 C": 3, "Si bonded to 3 C and 1 Si": 2}}, "shortest_and_longest_bonds_ang": {"Si–C": [1.74, 2.07], "Si–Si": [2.21, 2.21], "C–C": [1.63, 1.63]}, "least_and_greatest_bond_angle_deg": [81, 135]}, "at_the_core": {"ang_from_the_core's_middle": 2.4, "side": "the extra half-plane's (compressed)", "clean_site's_Voronoi_volume_percent_over_the_crystal's": 14.7, "clean_site's_neighbours": {"C": 3}, "electron's_potential_energy_at_the_clean_site_over_the_far_atoms'_eV": 0.05, "nearest_atoms": "2 Si + 1 C at 1.98–2.19 Å from the defect's middle", "ang_off_its_site": 0.74, "host_atoms_that_moved_over_0.3_bonds": 2, "moment_added_to_the_cell_muB": 0.0, "atoms": ["Si -1.90 -0.49 0.21", "C 1.92 0.35 -0.45", "Si -0.86 2.00 0.19", "Si -0.67 0.43 -2.41", "C 0.57 -0.72 2.38", "C -1.34 -2.25 -0.37", "Si 2.09 2.00 0.18", "Si -0.81 0.39 2.79", "C 0.61 2.93 -0.45", "Si 2.02 0.39 -2.24", "C -0.84 2.08 2.08", "C -2.18 -0.56 2.10", "C 0.24 -2.05 2.34", "C -0.08 -1.25 -2.91", "Si 3.23 -0.67 0.19", "C 0.69 1.40 -2.98"]}, "in_the_perfect_crystal": {"nearest_atoms": "3 Si + 1 C at 1.90–2.34 Å from the defect's middle", "moment_added_to_the_cell_muB": 1.0, "charge_correction_eV": 0.08, "shape": "An atom of the other element has filled the vacancy, which leaves an antisite and a vacancy of that element.", "atoms": ["Si 0.00 1.78 0.68", "Si 1.54 -0.89 0.68", "Si -1.54 -0.89 0.68", "C 0.00 0.00 -2.34", "C 1.36 -0.78 -2.53", "C -1.36 -0.78 -2.53", "C 0.00 1.57 -2.53", "C 1.50 -2.62 0.00", "C -1.50 -2.62 0.00", "C -1.52 2.62 0.00", "C 1.52 2.62 0.00", "C 3.03 0.01 0.00", "C -3.03 0.01 0.00", "C 1.53 -0.88 2.53", "C -1.53 -0.88 2.53", "C 0.00 1.77 2.53"]}}, "notes_on_the_results": {"doubts": ["In r²SCAN the clean cell would itself take up charge at that Fermi level, so the neutral line isn't the true reference there.", "The cell's two cores are bonded differently, and the defect's has more dangling bonds than the other, so a better rebuilt core would probably bind less."]}, "run_times": ["r²SCAN relaxation of the host alone in the dipole's cell, with a search for lower electronic states, in our DFT code (480 atoms): 604 s on 16 vCPUs (AMD EPYC).", "a search of a defect's sites and shapes, with the learned potential PET-MAD, 2 runs (480 atoms): 311 to 559 s each on 16 vCPUs (AMD EPYC).", "r²SCAN relaxation of the defect in the dipole's cell, with a search for lower electronic states, in our DFT code, 21 runs (479 atoms): 338 to 2,514 s each on 16 vCPUs (AMD EPYC, Intel Xeon).", "relaxations with a learned potential, and not DFT, 22 runs (479 atoms): 3 to 27 s each on one shared H100.", "r²SCAN relaxation of the defect in the dipole's cell, with a search for lower electronic states, in our DFT code, 7 runs (479 atoms): 20 to 54 s each on one H100.", "HSE06 single point of the defect in the dipole's cell, with a search for lower electronic states, in our DFT code, 4 runs (479 atoms): 23 to 25 s each on one H100.", "HSE06 single point of the host alone in the dipole's cell, with a search for lower electronic states, in our DFT code (480 atoms): 24 s on one H200.", "r²SCAN relaxation of carriers that the clean core traps, in the dipole's cell, with a search for lower electronic states, in our DFT code, 13 runs (480 atoms): 650 to 3,974 s each on 16 vCPUs (AMD EPYC, Intel Xeon).", "HSE06 single point of carriers that the clean core traps, in the dipole's cell, with a search for lower electronic states, in our DFT code, 2 runs (480 atoms): 26 to 27 s each on one H200.", "HSE06 single point of carriers that the clean core traps, in the dipole's cell, with a search for lower electronic states, in our DFT code, 4 runs (480 atoms): 965 to 1,802 s each on 16 vCPUs (AMD EPYC, AMD EPYC 9755, Intel Xeon).", "r²SCAN relaxation of the host after the guest has left, in the dipole's cell, with a search for lower electronic states, in our DFT code (480 atoms): 831 s on 16 vCPUs (Intel Xeon).", "dielectric-dependent r²SCAN hybrid single point of the defect in the dipole's cell, with a search for lower electronic states, in our DFT code (479 atoms): 31 s on one H100.", "dielectric-dependent r²SCAN hybrid single point of the host alone in the dipole's cell, with a search for lower electronic states, in our DFT code (480 atoms): 31 s on one H200.", "r²SCAN relaxation of the host alone in the perfect supercell, with a search for lower electronic states, in our DFT code (480 atoms): 204 s on 16 vCPUs (AMD EPYC).", "r²SCAN relaxation of the defect in the perfect supercell, with a search for lower electronic states, in our DFT code, 13 runs (479 atoms): 512 to 4,904 s each on 16 vCPUs (AMD EPYC, Intel Xeon).", "r²SCAN relaxation of the defect in the perfect supercell, with a search for lower electronic states, in our DFT code, 9 runs (479 atoms): 15 to 73 s each on one H100.", "HSE06 single point of the defect in the perfect supercell, with a search for lower electronic states, in our DFT code, 5 runs (479 atoms): 23 to 27 s each on one H100.", "HSE06 single point of the host alone in the perfect supercell, with a search for lower electronic states, in our DFT code (480 atoms): 27 s on one H100.", "dielectric-dependent r²SCAN hybrid single point of the defect in the perfect supercell, with a search for lower electronic states, in our DFT code (479 atoms): 29 s on one H100.", "dielectric-dependent r²SCAN hybrid single point of the host alone in the perfect supercell, with a search for lower electronic states, in our DFT code (480 atoms): 33 s on one H100."]}